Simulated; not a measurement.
{"formula": "BaNbO2N", "space_group": "P4mm", "property": "Raman spectrum", "method": {"name": "harmonic modes at Γ, from force constants, Born charges and Raman tensors by perturbation theory in r²SCAN, with Placzek's formula for a powder's areas at 532 nm and 300 K, off resonance", "program": "The DFT code, with our own scripts for the modes, their symmetries and their areas", "known_error": "In our tests on 40 insulators, half of 110 measured Raman lines were met within 1.4%, and nine in ten within 7%; the line of largest area was the one that is measured strongest in 8 of 10 crystals (whose spectra we took from memory), and no efficiency was set against a measured one."}, "notes": ["Strongest means of largest area. Widths aren't calculated, and a narrow line may stand taller.", "Only a few kinds of bond are examined in naming a mode's motion, so it may also stretch others.", "Stability away from Γ wasn't calculated.", "The remaining notes are on the crystal's structure and ground state.", "The gap in r²SCAN is typically 20 to 30% too narrow, by our tests."], "caution": "Some of these results are doubtful; see the notes after them.", "structure": {"cell": {"a": 4.051, "c": 4.468}, "sites": [["Ba", "1a", 0, 0, 0], ["Nb", "1b", 0.5, 0.5, 0.4876], ["O", "2c", 0.5, 0, 0.5597], ["N", "1b", 0.5, 0.5, 0.0855]], "relaxed_in": "r²SCAN", "starting_structure": "a calculated one from the Open Quantum Materials Database"}, "values": {"lines_allowed_by_symmetry": 8, "strongest_line_cm-1": 311, "strongest_line_percent_of_area": 31, "strongest_line_efficiency_1e-9_per_cm_per_sr": 1000, "total_efficiency_1e-9_per_cm_per_sr": 3400, "lines": [{"frequency_cm-1": 135, "symmetry": "A1", "area_percent_of_strongest": 8, "kinetic_energy_and_motion": "Ba 50%, Nb 28%, O 17%"}, {"frequency_cm-1": 137, "symmetry": "E", "area_percent_of_strongest": 6, "kinetic_energy_and_motion": "Ba 49%, Nb 27%, O 21%"}, {"frequency_cm-1": 187, "symmetry": "E", "area_percent_of_strongest": 94, "kinetic_energy_and_motion": "O 64%, Nb 35%; stretches Nb–O"}, {"frequency_cm-1": 290, "symmetry": "B1", "area_percent_of_strongest": 16, "kinetic_energy_and_motion": "O 100%"}, {"frequency_cm-1": 311, "symmetry": "E", "area_percent_of_strongest": 100, "kinetic_energy_and_motion": "N 80%, O 16%; turns NbN groups"}, {"frequency_cm-1": 377, "symmetry": "A1", "area_percent_of_strongest": 20, "kinetic_energy_and_motion": "O 70%, Nb 29%"}, {"frequency_cm-1": 504, "symmetry": "E", "area_percent_of_strongest": 22, "kinetic_energy_and_motion": "O 88%; stretches Nb–O"}, {"frequency_cm-1": 807, "symmetry": "A1", "area_percent_of_strongest": 57, "kinetic_energy_and_motion": "N 89%; stretches Nb–N"}], "optical_modes_by_where_symmetry_allows_them": {"Raman": "B1", "Raman and infrared": "3A1 + 4E"}, "mean_electronic_permittivity": 5.36}, "ground_state": {"method": "r²SCAN", "program": "dft", "energy_above_hull_meV_per_atom": 25, "magnetic_order": "none"}, "notes_on_the_results": {"notes": ["The line at 187 cm⁻¹ is 94% as strong as the strongest, so a small error could make them change places.", "With a least direct gap of only 2.11 eV in r²SCAN, the Raman strengths are rough, and in our test a gap of 1.2 eV gave ZnO the wrong strongest line. They grow fast as a gap narrows, so any error in the gap shows in them, and a laser of 2.33 eV that is near the real gap, or above it, gives other strengths, by resonance.", "Polar modes are given at their transverse frequencies, with only the Raman area that is scattered within about 15 cm⁻¹ of those. Their longitudinal and oblique waves scatter at other frequencies, up to 922 cm⁻¹, and are left out of the lines, the total and the shares.", "The remaining notes are on the crystal's structure and ground state.", "The crystal lies 25 meV per atom above another structure of this formula, one from our own calculations in space group Pmc2_1."]}, "run_times": {"this_property": ["r²SCAN DFPT Γ-point phonons, permittivity and Born charges with their ground state (5 atoms, 192 k-points, further k-points of its own for the field's response): 41 s on 4 vCPUs (AMD EPYC).", "r²SCAN DFPT Raman tensors and χ⁽²⁾ with their ground state (5 atoms, 180 k-points, 900-point k-mesh for the density and further k-points of its own for the field's response): 57 s on 16 vCPUs (Intel Xeon).", "Together these used 18 vCPU-minutes."]}}